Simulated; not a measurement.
{"formula": "TaB2", "space_group": "P6/mmm", "property": "sound speeds, the Debye temperature, and rough estimates of the thermal conductivity", "method": {"name": "Christoffel's equation for sound, starting from the crystal as relaxed in revPBE", "program": "dft", "run_in": "revPBE", "by_quantity": ["Debye temperature, longitudinal speed of sound, transverse speed of sound: revPBE, from the elastic constants"], "in_general": "The elastic constants, from strained cells in the ground state's own method, give the speeds and the Debye temperature. Cahill's model gives the conductivity of a glass, and Slack's formula a rough one for the crystal, with no scattering calculated and the anharmonicity guessed from Poisson's ratio. In our test on 51 measured crystals, with r²SCAN's elastic constants, Slack's was typically off by a factor of 2.6, either way. The ground state's own program gives the stresses. Our own scripts fit the elastic constants to them, and apply the published formulas."}, "values": {"longitudinal_sound_speed_of_a_polycrystal_in_km/s": 6.76, "shear_sound_speed_of_a_polycrystal_in_km/s": 3.97, "Debye_mean_of_the_sound_speeds_in_km/s": 4.39, "highest_sound_speed_in_any_direction_in_km/s": 6.96, "lowest_sound_speed_in_any_direction_in_km/s": 3.5, "acoustic_impedance_of_a_polycrystal_in_MRayl": 81.3, "Debye_temperature_from_the_elastic_constants_in_K": 621, "least_lattice_thermal_conductivity_at_300_K_by_Cahill's_model_in_W/(m_K)": 1.45, "lattice_thermal_conductivity_at_300_K_by_Slack's_formula_in_W/(m_K)": null}, "structure": {"cell": {"a": 3.111, "c": 3.335}, "sites": [["Ta", "1a", 0, 0, 0], ["B", "2d", "1/3", "2/3", 0.5]], "relaxed_in": "revPBE", "starting_structure": "a measured one from the Crystallography Open Database"}, "notes_on_the_results": {"notes": ["Sound, from the elastic constants by the DFT code's revPBE: in a polycrystal 6.76 km/s lengthwise and 3.97 in shear, from a bulk modulus of 296 GPa, a shear modulus of 190 GPa and a density of 12.03 g/cm³. Its acoustic impedance is 81.3 MRayl.", "The three waves' speeds in km/s are 6.95, 4.28 and 4.08 along a; 5.97, 4.08 and 4.08 along c. Over all directions they range from 3.50 to 6.96.", "Debye temperature: 621 K, from a mean speed of 4.39 km/s, which is over the single crystal's directions and weights the slowest waves most.", "Cahill's model gives 1.45 W/(m K) at 300 K for the conductivity that its lattice would have as a glass, which is roughly the least that it could have.", "In revPBE it is a metal, whose electrons carry and scatter heat, so Slack's estimate is left out."]}, "run_times": {"this_calculation": ["revPBE relaxation in a fixed cell for the elastic constants, 2 runs (3 atoms, 12,672 k-points, 1 step): 3 to 11 s each on 4 vCPUs (Intel Xeon).", "revPBE relaxation in a fixed cell for the elastic constants, 2 runs (3 atoms, 12,672 k-points, 3 steps): 13 to 32 s each on 16 vCPUs (Intel Xeon).", "Together these used 13 vCPU-minutes."]}}